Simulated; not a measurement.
{"material": "amorphous Al₇₆Si₂₄ oxynitride with 37% N", "nominal_atomic_percent": {"Al": 32.11, "N": 21.37, "O": 36.39, "Si": 10.14}, "how_its_cells_were_made": "The learned potential PET-MAD-S 1.6 cooled 6 melts of about 99 atoms (starting temperature 3800 to 4400 K) at 85 to 96 K/ps, with its pressure corrected to DFT's, to 45% of their starting temperature, and then to 300 K in a few ps. VASP, in r²SCAN+rVV10 without spin, then relaxed each glass's atoms and volume at 0 K. Springs kept the hot anions from pairing. So fast a quench leaves more disorder than a real glass has, and the composition may really crystallise or unmix.", "cell": "Number 6 of 6. One cell's values scatter about the glass's.", "atoms_in_the_cell": {"Al": 34, "N": 22, "O": 38, "Si": 10}, "structure": {"method": "A learned potential's quench, last relaxed in r²SCAN+rVV10 by our DFT code.", "cubic_cell_side_angstrom": 10.527, "positions_angstrom": {"Al": [[1.53, 5.2, 6.8], [3.21, 1.02, 3.23], [8.32, 9.13, 7.01], [5.36, 9.07, 7.63], [7.52, 8.18, 4.11], [4.05, 6.48, 5.48], [6.74, 6.42, 6.52], [7.66, 2.61, 9.66], [6.62, 10.43, 10.21], [8.72, 10.12, 1.96], [1.4, 5.64, 9.48], [1.81, 0.41, 5.41], [2.25, 8.73, 3.31], [9.13, 4.49, 6.22], [8.86, 6.74, 8.77], [8.43, 1.65, 7.0], [10.51, 2.88, 8.56], [3.89, 6.65, 8.35], [1.81, 2.97, 0.32], [2.01, 0.2, 8.93], [4.52, 3.99, 6.9], [3.97, 9.9, 0.78], [9.97, 7.44, 2.38], [2.34, 3.37, 4.48], [7.78, 2.31, 4.16], [0.66, 7.89, 8.02], [5.82, 1.62, 6.87], [7.45, 8.2, 0.73], [4.59, 9.52, 5.09], [5.22, 3.58, 4.1], [8.04, 5.26, 3.44], [4.53, 1.98, 9.87], [9.45, 10.46, 9.4], [0.9, 6.13, 4.41]], "N": [[3.06, 10.06, 4.36], [1.52, 1.71, 4.06], [0.57, 7.92, 3.82], [5.76, 9.14, 0.93], [6.3, 1.75, 0.14], [9.89, 5.57, 2.76], [10.43, 0.11, 2.22], [4.99, 5.76, 7.05], [4.73, 0.66, 2.17], [1.64, 2.18, 9.04], [1.9, 4.88, 3.27], [8.27, 8.26, 2.41], [3.63, 3.13, 0.46], [7.25, 0.51, 2.54], [4.39, 2.5, 8.08], [2.63, 3.66, 6.43], [8.29, 9.81, 0.11], [4.54, 5.24, 4.21], [2.42, 9.66, 1.67], [0.61, 2.83, 1.74], [8.66, 8.91, 5.25], [6.51, 3.01, 2.97]], "O": [[7.66, 6.75, 10.17], [3.94, 5.69, 1.53], [5.7, 4.88, 10.32], [4.48, 8.17, 8.84], [9.31, 1.89, 9.49], [7.12, 2.35, 7.99], [1.21, 4.83, 0.53], [10.52, 6.68, 9.3], [0.59, 10.44, 10.14], [5.5, 3.07, 5.79], [0.41, 10.05, 5.65], [2.31, 6.22, 5.54], [9.4, 2.11, 3.69], [5.17, 10.53, 6.38], [9.26, 8.42, 8.35], [6.24, 10.31, 8.56], [9.6, 2.94, 7.01], [2.08, 6.55, 7.98], [8.96, 0.15, 7.67], [6.85, 8.08, 7.18], [0.16, 7.54, 6.38], [3.8, 2.61, 3.79], [7.4, 1.4, 5.64], [7.19, 5.58, 1.92], [3.3, 7.35, 3.37], [1.69, 9.2, 8.26], [0.14, 5.02, 5.63], [2.38, 0.93, 7.01], [8.15, 4.19, 10.22], [5.88, 9.06, 3.85], [8.12, 4.09, 4.83], [3.6, 0.39, 9.89], [4.5, 8.09, 6.03], [3.31, 5.45, 9.6], [0.67, 4.48, 8.3], [8.26, 5.7, 7.34], [0.22, 8.21, 1.03], [7.26, 6.5, 4.7]], "Si": [[6.19, 1.75, 1.92], [5.94, 9.96, 2.47], [2.72, 2.4, 7.64], [0.82, 9.72, 1.11], [0.61, 4.53, 2.1], [0.2, 1.65, 2.94], [7.17, 5.28, 0.36], [10.32, 8.65, 5.23], [4.15, 4.71, 0.28], [3.45, 5.75, 3.05]]}}, "density": {"method": "The volume that VASP's r²SCAN+rVV10 gave after the learned potential's quench.", "known_error": "It was 4% from the measured density (root mean square) in 45 oxide glasses and dense films.", "g_per_cm3": 3.01}, "thermal_conductivity": {"method": "Calculated by the harmonic theory of Allen and Feldman, in r²SCAN+rVV10 without spin, by our plane-wave PAW DFT code. That relaxed the cell's atoms again at its volume, to 0.003 eV/Å, and found its force constants by perturbation theory, at 500 eV and Γ. They were interpolated to 4×4×4 wavevectors, with the long-ranged forces of the Born charges. A mode's diffusivity sums its couplings to the others by the heat flux, and we gave that sum's delta function a Gaussian's standard deviation of 1.5 meV, which is four spacings of the lower half of the modes. The modes have Bose–Einstein statistics, and the structure is frozen at every temperature. Anharmonicity, the long free paths of sound waves, any electrons' heat and a film's interfaces are left out.", "known_error": "It usually reads low, and it failed its check on films. For about 55 bulk oxide glasses at room temperature, it gave a median 0.8 of the measured value, and 0.65 to 1.1 for eight in ten. About a quarter of those were measured as diffusivities, which we multiplied by our own heat capacities. For 19 oxide and nitride films the median was 0.8 too, but that range was 0.5 to 1.6, and it predicted the changes between one laboratory's films no better than assuming none. In–Zn and In–Ga–Zn oxides read 0.45 to 0.75, and no oxide of Hf or Zr could be checked. Other temperatures are nearly unchecked, and the cold values can be much lower still, as Si₃N₄'s was at 100 K.", "cautions": ["Some of these results are doubtful; see the notes after them."], "at_300_k_w_per_m_k": 1.39, "along_x_y_and_z_at_300_k_w_per_m_k": [1.39, 1.4, 1.38], "by_temperature_w_per_m_k": {"100 K": 0.543, "150 K": 0.852, "200 K": 1.09, "250 K": 1.26, "300 K": 1.39, "400 K": 1.56, "500 K": 1.65, "600 K": 1.71}, "notes_on_the_results": {"cautions": ["In this cell, some interpolated modes away from Γ are imaginary, and are left out.", "In this cell, halving or doubling the Gaussian changes the value at 100 K by 13%."]}}, "dielectric_response": {"method": "Perturbation theory in r²SCAN+rVV10 by our DFT code, on a shifted 2×2×2 mesh, with the ions' part from the harmonic modes at Γ. One soft mode can dominate that part in a cell.", "known_error": "These weren't themselves checked against measurements. In 356 oxide cells both constants were a median 2% above those of a method in VASP, whose static constant erred by about 25% against measured oxides. That one was 1.6 to 1.8 times too high for five of nine films with much La or Zr, and only 0.4 to 0.6 of the four highest measured constants, those of Nb₂O₅, SrTa₂O₆, LaLuO₃ and a bismuth borate.", "electronic_dielectric_constant": 3.23, "static_dielectric_constant": 14.3, "mean_born_charges_e": {"Al": 2.72, "N": -2.23, "O": -1.93, "Si": 3.0}}, "run_times": ["r²SCAN+rVV10 relaxation, perturbation theory with a field and Allen–Feldman sums in our DFT code (104 atoms): 393 s on 16 vCPUs (AMD EPYC)."]}